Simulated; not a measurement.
{"formula": "Fr2CeAgI6", "space_group": "Fm-3m", "property": "orbital make-up of the electronic states", "method": {"name": "r²SCAN+U (U = 1 eV on Ce), with Löwdin's projections of the states", "program": "dft", "known_error": "We haven't tested it with a U on an f shell, and without a U another choice of orbitals often changes a share by 10 to 60% of itself, and typically moves a centre by 0.1 eV, or by 0.3 for an early metal's d and 0.7 for a metal's p."}, "notes": ["The DFT code projects the states on free atoms' orbitals, made orthogonal by Löwdin's method, and our own script averages over energy, so counts and shares are approximate.", "A shell's centre is the mean energy of the middle 80% of its filled states, over all its element's atoms, and its marks are the means around their 10% and 90% points. Its count includes its share of the bonds, so a formally empty shell has one too.", "Energies are from the valence-band top, and states are counted down to −12 eV, or −17 for Ce 5d and I 5p. A shell may have gaps between its marks, so its centre is a mean and needn't be a level. Weight in a distant band can pull a mark far out, and the centre too.", "The U lowers the filled states of the shell that it acts on and raises the empty ones, so these figures depend on its size.", "The shares of the highest filled and the lowest empty state are means over any states that are degenerate with them. Those within 0.3 eV can differ, since a flatter band nearby can outweigh that state.", "The rest of the states lies in shells that aren't named, such as most elements' outer s, or in no orbital, as between the atoms. Most metals' empty p shells aren't projected on, so their neighbours' counts and shares take in part of that weight.", "The d shell of Ce is wide enough to take in part of the neighbours' states, so its weight in the filled states can be too high.", "These states are calculated without spin–orbit coupling, which would split Ce 4f and I 5p.", "The remaining notes are on the crystal's structure and ground state.", "Nearly all the compounds of Fr from which the hull is built are copies of like elements' compounds, so a missing competing phase is likelier than usual.", "In our tests on UO₂, CeO₂ and CeF₃, the gap in r²SCAN+U was about 1 to 3 eV too narrow (against the measured gaps in Chen and Kaltsoyannis, J. Phys. Chem. C 126, 11426, 2022; Lukens et al., Chemical Science, 2023; and Itoh et al., Journal of Luminescence, 2009).", "r²SCAN+U can choose the wrong magnetic order, or give one to a crystal that really has none."], "caution": "The crystal's structure or ground state is in some doubt; see the notes after the results.", "structure": {"cell": {"a": 12.316}, "sites": [["Fr", "8c", 0.25, 0.25, 0.25], ["Ag", "4a", 0, 0, 0], ["Ce", "4b", 0.5, 0.5, 0.5], ["I", "24e", 0.2461, 0, 0]], "relaxed_in": "r²SCAN+U (U = 1 eV on Ce)", "starting_structure": "a guess, made by putting other elements into another crystal's structure, with its cell estimated from like compounds, by learned potentials and a fit to DFT's volumes"}, "values": {"filled_shells": {"Ag 4d": {"electrons_per_atom": 10.0, "centre_eV": -2.79, "lower_mark_eV": -3.5, "upper_mark_eV": -1.1}, "Ce 5d": {"electrons_per_atom": 1.8, "centre_eV": null, "lower_mark_eV": null, "upper_mark_eV": -1.0}, "Ce 4f": {"electrons_per_atom": 1.2, "centre_eV": -0.05, "lower_mark_eV": -1.0, "upper_mark_eV": 0.0}, "I 5p": {"electrons_per_atom": 5.5, "centre_eV": -1.59, "lower_mark_eV": -3.0, "upper_mark_eV": -0.7}}, "shares_within_0.3_eV_of_the_valence_band_top_percent": {"Ce 4f": 97, "I 5p": 2, "Ag 4d": 1}, "shares_within_0.3_eV_of_the_conduction_band_bottom_percent": {"Ce 4f": 95, "I 5p": 3, "the rest": 2}, "shares_of_the_highest_filled_state_percent": {"Ce 4f": 100}, "shares_of_the_lowest_empty_state_percent": {"Ce 4f": 96, "I 5p": 1, "the rest": 4}, "other_spins_edge_below_the_valence_band_top_eV": 0.27, "other_spins_edge_above_the_conduction_band_bottom_eV": 0.9, "top_and_bottom_have_opposite_spins": false}, "ground_state": {"method": "r²SCAN+U", "program": "dft", "energy_above_hull_meV_per_atom": 9, "magnetic_order": "ferromagnetic", "kind_of_order_is_decided_in_this_method": false}, "notes_on_the_results": {"notes": ["Part of Ce 5d lies far down, among the s bands, which pull its lower mark down to −10.5 eV, and can pull its centre too, which comes out at −2.80 eV, so neither is given as a value.", "The remaining notes are on the crystal's structure and ground state.", "The magnetic order is undecided, since the lowest states are too close to rank with confidence. The spins lie 8.7 Å or more apart and hardly couple, so they would be paramagnetic at all but the lowest temperatures.", "The electrons with a U may settle in several states, and this is the lowest that a search found in this cell."]}, "run_times": {"this_property": ["r²SCAN+U single point with density of states (10 atoms, 4×4×4 k-mesh, 8×8×8 k-mesh for the density of states, spin-polarised): 54 s on 16 vCPUs (Intel Xeon)."]}}